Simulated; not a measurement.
{"material": "amorphous SiO₂/largely crystalline HfO₂ with an oxide layer of 75% Nb and 25% Dy", "family": "dipole layers between amorphous silica and largely crystalline hafnia", "design": {"dopant": "Dy", "codopant": "Nb", "share": 75}, "added_cations_1e14_per_cm2": {"Dy": 1.81, "Nb": 5.44}, "method": "Learned potentials made this structure. NEP89 quenched the two films, and PET-MAD relaxed them, and then, with every mass set to 25 u, melted the middle of the stack at 5000 K, held it at 3200 K for 4.5 ps, cooled it to 1400 K in 9 ps and then to 100 K, and relaxed it. r²SCAN in our DFT code at 500 eV (PAW, Γ point, dipole correction) then relaxed it for up to 12 steps, towards 0.12 eV/Å. Atoms tagged 0 stayed where the potentials put them, and those tagged 2 moved as one body. The undoped stacks' and crystalline oxides' values were calculated beforehand in our DFT code, with the same PAW files. A threshold shift is the vacuum step of a blank, which is the same stack with a layer of HfO₂, less this stack's. The learned potential is poor for open 4f shells, so it melted Y in place of Dy, and only the DFT relaxation tells the two apart. There Dy is trivalent, with its 4f electrons held in the core, so their levels are left out of the gap.", "check_against_measurements": "This method missed its check: for six elements, differences between mean shifts were 0.32 V off, where 0.25 was allowed and predicting no change gives 0.44. That supports a large change's direction, and not its size. The other quantities are unchecked. Measured with Dy alone, in other stacks: about −0.25 V from a 1 nm cap, of which an unknown share reached the interface (Van Elshocht et al., Journal of Vacuum Science and Technology B 27, 209, 2009). No measured shift was compared for Nb.", "limits": "There is no silicon channel, gate metal or fixed charge, and the layer was put at the interface by hand. The potentials have no explicit long-range electrostatics. PET-MAD's energies favour large dipoles more than r²SCAN's do, so it probably exaggerates differences between layers. The slab's free faces can set its gap. The melt's height is fixed by an assumed volume for each oxide, which the added thickness mostly repeats.", "note": "This is one small glass. Its step scatters from glass to glass by 0.6 to 1.2 V, depending on the layer, so only the mean of many is a prediction. A state's shares are as our DFT code divides it among the atoms, and another division would give other shares.", "caution": "Some of these results are doubtful; see the notes after them.", "zero_of_the_shifts": "The blank only adds HfO₂ to HfO₂, which should shift nothing, yet its vacuum step lies 0.26 ± 0.05 V from that of the stack with no layer, for an unknown cause. So the zero of these shifts is unsure by about that much, and those from the blank were mostly more negative than the measured ones. This layer's mean shift is negative from the blank and positive from the stack with no layer, so the calculation doesn't show which way it moves a threshold.", "threshold_shift_of_all_cells_V": {"mean": -0.151, "standard_error": 0.07, "cells": 128, "mean_from_the_stack_with_no_layer": 0.113}, "r2SCAN": {"vacuum_step_hafnia_less_silica_eV": -0.258, "slab_gap_eV": 2.659, "highest_filled_state_shares": {"O": 0.96, "Si": 0.0, "Hf": 0.04, "Dy": 0.0, "Nb": 0.0}, "lowest_empty_state_shares": {"O": 0.37, "Si": 0.02, "Hf": 0.0, "Dy": 0.02, "Nb": 0.58}, "threshold_shift_V": -1.6, "largest_force_left_eV_per_angstrom": 0.115, "dopants": {"Dy": {"effective_coordination_number": 4.46, "oxygen_bond_angstrom": 2.213, "share_of_its_oxygens_on_Si": 0.1, "share_of_its_oxygens_on_Hf": 0.7}, "Nb": {"effective_coordination_number": 4.67, "oxygen_bond_angstrom": 1.922, "share_of_its_oxygens_on_Si": 0.21, "share_of_its_oxygens_on_Hf": 0.5}}, "Si_O_Si_bridges": 45, "oxygens_on_one_Si": 6, "O_O_bonds": 0}, "structure_from_the_learned_potentials": {"cell_angstrom": [10.5, 10.5, 30.0], "elements": "O O Si O Si O O O O O Si Si O O O O O O O Si O O Si O O O O O Si O O O O Si O Si O Si O O Si O O O Si O O O Si O Si Si Si Si Si O O O O O O O O O Si Si Si Si O Si O Si Hf O O O Hf Hf O O O O O O Hf Hf O O O O O O O O O O O O O O O Hf Hf O O Hf Hf O O Hf Hf O O O Hf O O Hf Hf Hf O Hf O O O O O Hf O O Hf Hf O Hf O O O O Hf Hf O O Hf Hf O O O Dy O O O Nb Nb Nb O O O O Nb O Dy O Nb O O O O O O Nb", "tags": "00010011011110000011101100110101000001010110010010111111110011111000000011221221212122212111122122222211211112222122112211212112221121111212111211111111111111111111111111", "positions_angstrom": [[3.497, 2.172, 6.468], [4.709, 10.22, 8.795], [0.591, 2.062, 8.83], [7.451, 2.587, 9.621], [2.102, 1.363, 6.478], [1.678, 7.81, 5.371], [0.776, 2.1, 10.467], [3.088, 3.033, 11.066], [9.574, 1.588, 8.487], [8.731, 0.624, 10.724], [6.779, 4.017, 9.958], [8.896, 5.525, 11.76], [5.476, 3.934, 10.922], [1.025, 2.388, 5.813], [9.637, 4.157, 6.561], [4.038, 8.484, 6.023], [7.383, 0.137, 8.438], [5.687, 0.768, 6.628], [4.701, 7.445, 11.059], [3.955, 4.373, 11.159], [9.963, 6.113, 10.656], [10.448, 8.305, 9.104], [4.446, 0.982, 9.755], [7.721, 4.954, 10.849], [1.365, 6.654, 7.751], [8.922, 6.267, 8.182], [8.224, 8.017, 10.334], [2.326, 7.745, 10.018], [2.509, 8.99, 6.129], [8.998, 9.504, 12.6], [2.26, 10.498, 5.603], [2.997, 0.433, 10.33], [4.19, 7.248, 8.399], [8.236, 1.189, 9.306], [9.948, 6.637, 5.836], [6.011, 10.142, 7.77], [7.526, 5.428, 6.142], [3.716, 6.944, 9.874], [5.747, 3.474, 6.543], [4.096, 9.676, 12.437], [4.978, 2.168, 7.083], [8.404, 6.841, 12.625], [9.28, 4.318, 12.75], [4.911, 2.234, 8.726], [9.001, 5.64, 6.69], [6.547, 8.812, 12.309], [5.216, 6.1, 6.503], [1.629, 1.094, 8.027], [10.144, 3.186, 13.525], [0.963, 3.523, 8.19], [5.012, 8.266, 12.398], [9.372, 7.142, 9.5], [2.61, 10.271, 11.761], [1.767, 2.408, 11.739], [8.086, 8.283, 11.947], [3.519, 5.36, 9.964], [3.561, 2.945, 16.017], [1.12, 3.391, 12.853], [6.573, 4.87, 8.596], [2.074, 9.091, 7.681], [2.261, 1.123, 12.643], [5.406, 1.034, 11.044], [9.87, 1.564, 13.098], [0.954, 5.325, 17.231], [8.787, 0.618, 12.318], [6.244, 4.941, 6.989], [4.938, 7.596, 7.031], [1.471, 7.997, 8.676], [6.199, 8.6, 7.303], [1.042, 6.544, 6.152], [1.518, 5.007, 5.868], [0.704, 3.779, 6.588], [9.982, 9.198, 20.468], [6.335, 10.359, 19.107], [6.326, 6.465, 22.814], [9.826, 3.942, 22.624], [6.385, 3.824, 20.498], [8.075, 5.35, 23.106], [8.071, 9.229, 24.56], [8.091, 7.809, 20.126], [6.325, 3.941, 22.622], [8.029, 5.003, 21.072], [2.825, 6.465, 22.816], [4.873, 0.705, 17.203], [4.574, 5.351, 23.106], [1.074, 0.102, 23.092], [8.078, 6.79, 24.626], [8.142, 10.314, 20.879], [9.824, 1.222, 22.806], [8.095, 0.187, 17.242], [9.655, 5.602, 19.244], [0.974, 2.603, 20.128], [4.519, 2.58, 20.804], [4.572, 9.23, 24.564], [4.575, 6.789, 24.629], [1.014, 5.073, 20.992], [6.322, 9.193, 22.611], [4.573, 3.976, 24.575], [9.825, 6.468, 22.804], [4.573, 1.534, 24.621], [9.825, 9.196, 22.609], [6.326, 7.94, 24.197], [4.498, 6.387, 19.219], [3.18, 2.629, 18.631], [2.825, 9.191, 22.61], [9.704, 9.441, 17.133], [9.722, 3.893, 20.482], [8.194, 2.539, 20.706], [6.534, 5.403, 19.025], [1.074, 5.35, 23.105], [9.825, 7.938, 24.191], [1.076, 3.976, 24.577], [1.074, 1.534, 24.623], [2.593, 5.061, 19.134], [2.825, 7.939, 24.197], [2.824, 1.217, 22.805], [8.015, 7.939, 17.268], [4.627, 1.2, 19.302], [9.825, 2.684, 24.204], [6.324, 2.683, 24.203], [2.83, 0.054, 19.034], [1.288, 1.254, 18.418], [8.073, 3.976, 24.579], [6.333, 2.411, 18.997], [2.823, 3.941, 22.621], [4.621, 5.101, 20.851], [1.052, 7.81, 20.834], [4.573, 0.101, 23.09], [1.07, 6.789, 24.626], [6.324, 1.217, 22.808], [8.021, 1.196, 19.179], [2.728, 3.605, 20.526], [8.074, 1.534, 24.625], [2.812, 9.043, 20.483], [9.988, 0.272, 19.013], [1.414, 9.324, 12.074], [1.112, 10.303, 21.006], [1.073, 9.229, 24.563], [1.048, 6.499, 19.327], [8.074, 0.104, 23.091], [1.138, 2.867, 17.222], [4.572, 7.824, 20.79], [6.289, 8.884, 20.493], [2.824, 2.683, 24.2], [8.615, 5.347, 17.007], [7.412, 1.176, 12.923], [9.283, 2.992, 18.391], [0.802, 9.54, 14.25], [2.845, 5.323, 15.404], [4.577, 10.344, 20.932], [4.305, 5.26, 17.466], [9.957, 4.084, 16.956], [3.133, 6.317, 13.98], [2.786, 4.237, 17.203], [3.547, 5.144, 12.528], [2.813, 7.601, 18.94], [4.854, 2.232, 13.628], [6.519, 2.807, 15.998], [7.973, 6.583, 18.577], [10.352, 8.154, 18.617], [6.321, 9.461, 17.049], [4.727, 7.442, 13.753], [5.091, 1.895, 15.726], [1.823, 7.54, 14.041], [0.869, 0.039, 16.693], [5.63, 0.021, 14.751], [9.972, 3.413, 15.099], [5.86, 7.836, 18.594], [9.733, 8.862, 15.27], [5.598, 0.759, 12.981]]}, "structure_after_r2SCAN": {"cell_angstrom": [10.5, 10.5, 30.0], "elements": "O O Si O Si O O O O O Si Si O O O O O O O Si O O Si O O O O O Si O O O O Si O Si O Si O O Si O O O Si O O O Si O Si Si Si Si Si O O O O O O O O O Si Si Si Si O Si O Si Hf O O O Hf Hf O O O O O O Hf Hf O O O O O O O O O O O O O O O Hf Hf O O Hf Hf O O Hf Hf O O O Hf O O Hf Hf Hf O Hf O O O O O Hf O O Hf Hf O Hf O O O O Hf Hf O O Hf Hf O O O Dy O O O Nb Nb Nb O O O O Nb O Dy O Nb O O O O O O Nb", "tags": "00010011011110000011101100110101000001010110010010111111110011111000000011221221212122212111122122222211211112222122112211212112221121111212111211111111111111111111111111", "positions_angstrom": [[3.497, 2.172, 6.468], [4.709, 10.22, 8.795], [0.591, 2.062, 8.83], [7.463, 2.582, 9.62], [2.102, 1.363, 6.478], [1.678, 7.81, 5.371], [0.787, 2.075, 10.454], [3.114, 2.962, 10.972], [9.574, 1.588, 8.487], [8.727, 0.552, 10.686], [6.798, 4.012, 9.95], [8.936, 5.482, 11.739], [5.492, 3.917, 10.896], [1.025, 2.388, 5.813], [9.637, 4.157, 6.561], [4.038, 8.484, 6.023], [7.383, 0.137, 8.438], [5.687, 0.768, 6.628], [4.699, 7.354, 11.062], [3.958, 4.318, 11.071], [9.994, 6.097, 10.637], [10.448, 8.305, 9.104], [4.434, 0.975, 9.753], [7.748, 4.941, 10.828], [1.365, 6.654, 7.751], [8.922, 6.267, 8.182], [8.22, 7.977, 10.324], [2.324, 7.712, 10.011], [2.509, 8.99, 6.129], [9.034, 9.433, 12.566], [2.26, 10.498, 5.603], [3.004, 0.376, 10.322], [4.19, 7.248, 8.399], [8.236, 1.189, 9.306], [9.948, 6.637, 5.836], [6.011, 10.142, 7.77], [7.526, 5.428, 6.142], [3.708, 6.903, 9.862], [5.747, 3.474, 6.543], [4.128, 9.595, 12.385], [4.978, 2.168, 7.083], [8.422, 6.779, 12.612], [9.344, 4.253, 12.676], [4.911, 2.234, 8.726], [9.001, 5.64, 6.69], [6.557, 8.725, 12.287], [5.216, 6.1, 6.503], [1.629, 1.094, 8.027], [10.189, 3.101, 13.449], [0.963, 3.523, 8.19], [5.016, 8.176, 12.405], [9.383, 7.131, 9.501], [2.638, 10.222, 11.769], [1.806, 2.359, 11.712], [8.102, 8.217, 11.942], [3.514, 5.314, 9.888], [3.233, 2.36, 15.705], [1.18, 3.36, 12.82], [6.573, 4.87, 8.596], [2.074, 9.091, 7.681], [2.325, 1.096, 12.609], [5.449, 0.991, 10.996], [9.963, 1.504, 12.956], [0.873, 4.838, 16.979], [8.852, 0.546, 12.274], [6.244, 4.941, 6.989], [4.938, 7.596, 7.031], [1.471, 7.997, 8.676], [6.199, 8.6, 7.303], [1.042, 6.544, 6.152], [1.518, 5.007, 5.868], [0.704, 3.779, 6.588], [9.864, 8.508, 20.21], [6.196, 9.634, 18.81], [6.201, 5.733, 22.548], [9.701, 3.21, 22.359], [6.267, 3.117, 20.252], [7.951, 4.618, 22.841], [7.947, 8.497, 24.294], [7.986, 7.088, 19.823], [6.201, 3.208, 22.357], [7.934, 4.301, 20.787], [2.7, 5.732, 22.55], [4.687, 0.086, 16.967], [4.45, 4.618, 22.84], [0.949, -0.63, 22.826], [7.954, 6.058, 24.361], [7.996, 9.581, 20.606], [9.7, 0.489, 22.54], [7.961, -0.401, 16.96], [9.585, 4.793, 18.817], [0.842, 1.895, 19.916], [4.373, 1.868, 20.561], [4.448, 8.498, 24.298], [4.451, 6.057, 24.364], [0.862, 4.382, 20.716], [6.198, 8.461, 22.345], [4.449, 3.244, 24.31], [9.701, 5.735, 22.539], [4.448, 0.802, 24.355], [9.701, 8.464, 22.343], [6.201, 7.207, 23.931], [4.374, 5.648, 18.987], [3.02, 1.93, 18.384], [2.7, 8.458, 22.344], [9.552, 8.812, 16.909], [9.584, 3.18, 20.235], [8.056, 1.816, 20.483], [6.365, 4.71, 18.829], [0.949, 4.618, 22.839], [9.701, 7.206, 23.926], [0.951, 3.244, 24.311], [0.95, 0.801, 24.357], [2.474, 4.394, 18.889], [2.7, 7.207, 23.931], [2.7, 0.485, 22.539], [7.88, 7.412, 16.965], [4.477, 0.5, 19.071], [9.7, 1.951, 23.938], [6.2, 1.95, 23.937], [2.679, -0.632, 18.781], [1.163, 0.648, 18.21], [7.949, 3.244, 24.313], [6.19, 1.694, 18.783], [2.699, 3.208, 22.355], [4.462, 4.376, 20.606], [0.924, 7.123, 20.574], [4.449, -0.631, 22.825], [0.946, 6.057, 24.361], [6.2, 0.485, 22.542], [7.882, 0.509, 18.944], [2.609, 2.917, 20.273], [7.95, 0.802, 24.359], [2.689, 8.348, 20.216], [9.846, -0.397, 18.761], [1.453, 9.268, 12.099], [0.989, 9.604, 20.732], [0.949, 8.496, 24.297], [0.924, 5.825, 19.072], [7.95, -0.628, 22.825], [0.934, 2.368, 17.111], [4.495, 7.11, 20.484], [6.199, 8.178, 20.226], [2.7, 1.951, 23.935], [8.287, 4.785, 16.739], [7.499, 1.097, 12.934], [9.085, 2.341, 18.183], [0.785, 9.235, 14.268], [2.861, 5.002, 15.29], [4.458, 9.617, 20.662], [4.246, 4.458, 17.268], [9.798, 3.646, 16.95], [3.191, 6.116, 13.968], [2.611, 3.673, 16.929], [3.561, 5.061, 12.447], [2.699, 6.91, 18.684], [4.892, 2.045, 13.589], [6.248, 2.407, 16.092], [7.7, 5.971, 18.21], [10.244, 7.494, 18.348], [6.196, 8.898, 16.726], [4.756, 7.341, 13.761], [4.914, 1.445, 15.642], [1.867, 7.302, 14.012], [0.738, -0.503, 16.452], [5.642, -0.261, 14.586], [9.934, 3.212, 15.011], [5.805, 7.064, 18.252], [9.677, 8.316, 15.037], [5.691, 0.636, 12.894]]}, "notes_on_the_results": {"known_limit": "Where our DFT code holds a lanthanide's 4f shell in the core, it uses pslibrary's PAW files with an added f projector. That projector was set by agreement with VASP, so a repeat in VASP isn't wholly independent. "}, "run_times": ["melt and quench of 2 cells with the learned potential PET-MAD, 64 runs (170 atoms): 2,602 to 6,623 s each on 4 vCPUs (AMD EPYC, Intel Xeon).", "r²SCAN relaxation in our DFT code, 128 runs (170 atoms): 112 to 731 s each on 16 vCPUs (AMD EPYC, Intel Xeon).", "HSE06 single point in our DFT code, 4 runs (170 atoms): 587 to 910 s each on 16 vCPUs (AMD EPYC, Intel Xeon)."]}